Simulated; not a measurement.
{"formula": "BaB6", "space_group": "Pm-3m", "property": "vacancy", "of": {"defect": "B vacancy", "charge": 0}, "method": {"name": "r²SCAN supercell, relaxed in a fixed cell", "program": "dft", "known_error": "In 25 pure metals the vacancy's energy was 0.3 eV from the measured one on average and up to 1.1 eV off; no alloy or metallic compound was checked, and of magnetic compounds only two oxides, whose O vacancies were 0.3 and 0.9 eV too high."}, "notes": ["It is in a supercell of 84 atoms that repeats every 10.5 Å.", "In the compound the chemical potential of B is at most its element's, and wherever it is lower, the vacancy costs less by as much."], "caution": "Some of these results are doubtful; see the notes after them.", "structure": {"cell": {"a": 4.268}, "sites": [["Ba", "1a", 0, 0, 0], ["B", "6f", 0.2058, 0.5, 0.5]], "relaxed_in": "r²SCAN", "starting_structure": "a measured one from the Crystallography Open Database"}, "values": {"formation_energy_with_its_atom_put_in_its_element_eV": 4.88, "the_same_with_no_atom_moved_eV": 5.58, "element_as": "α-rhombohedral B (space group R-3m)", "change_of_net_moment_muB": 0.0}, "ground_state": {"method": "r²SCAN", "program": "dft", "energy_above_hull_meV_per_atom": 0, "magnetic_order": "none"}, "notes_on_the_results": {"notes": ["Relaxing moves the nearest atoms: 5 B by between 0.11 Å inwards and 0.28 Å outwards.", "The defect shifts the Fermi level of so small a cell, so the energy can lie 0.5 eV above a lone defect's.", "A learned potential (PET-OMat) gave DFT its first guess, and found no other low minimum by pushing the atoms around this vacancy.", "The remaining notes are on the crystal's structure and ground state.", "The ground state's bands, in r²SCAN, touch or overlap only slightly, and that functional can close a real gap."]}, "run_times": {"this_property": ["The learned potential PET-OMat, relaxations of a supercell with a vacancy (83 atoms, 1 defect position): 32 s on 16 vCPUs (Intel Xeon).", "r²SCAN relaxation in a fixed cell, 2 runs (18 k-points): 40 s (84 atoms, 5 steps) and 58 s (83 atoms, 10 steps) on 16 vCPUs (AMD EPYC).", "r²SCAN single point, 4 runs (83 atoms): from 34 s (36 k-points) to 68 s (18 k-points, spin-polarised) on 16 vCPUs (AMD EPYC), summing to 3.2 min.", "r²SCAN single point, 2 runs (7 atoms): 5 s (432 k-points) and 6 s (216 k-points) on 4 vCPUs (AMD EPYC).", "Together these used 87 vCPU-minutes.", "Its runs, timed or not, include those on the perfect crystal, but not any shared ones behind its element's energy."]}}